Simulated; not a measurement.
{"formula": "SrLa2Ni2", "space_group": "P4/mbm", "property": "relaxed structure and formation energy", "method": {"name": "r²SCAN", "program": "dft", "known_error": "On alloys and other crystals with few anions or none in our tests, it missed measured formation enthalpies by 0.05 eV per atom and volumes by 1.5% on average. Its competing phases and elements may have used any of our builds. Put on one zero, their energies agreed within 0.13 meV per atom in nine of ten, but about one magnetic run in fifty ended in another state."}, "notes": ["A learned potential took the relaxation's first steps, and DFT finished it. No distortion of lower symmetry was looked for, except any that an order of spins or orbitals brings, so the crystal may be unstable against one.", "The hull is built from a list of measured and predicted phases of these elements, in the same method. Most of those were relaxed by a learned potential and then loosely by DFT, which in a few left the potential's cell as it was.", "In our tests the cohesive energies of 22 transition metals missed by 0.4 eV per atom on average, and a compound carries its elements' errors in proportion.", "The states at the Fermi level are averaged over about 0.1 eV.", "Our list of phases has no other structure of this formula, so none was compared."], "values": {"formation_energy_eV_per_atom": -0.053, "energy_above_hull_meV_per_atom": 158, "cohesive_energy_eV_per_atom": 3.85, "band_gap_eV": 0.0, "states_at_fermi_level_per_eV_per_atom": 0.95, "unenhanced_sommerfeld_coefficient_mJ_per_K2_per_mol_of_atoms": 2.23, "density_g_per_cm3": 6.04, "volume_Å3_per_atom": 26.57, "magnetic_order": "none", "dimensions_of_bonding": 3, "is_polar": false, "nearest_neighbours_Å": {"Ni–Ni": 2.53, "La–Ni": 2.96, "Sr–Ni": 3.27}, "neighbours": {"Sr": "4 Ni at 3.27 Å, 8 La at 3.68 Å and 2 Sr at 4.07 Å", "La": "6 Ni (4 at 2.96 and 2 at 3.38 Å), 1 La at 3.49 Å and 4 Sr at 3.68 Å", "Ni": "1 Ni at 2.53 Å, 6 La (4 at 2.96 and 2 at 3.38 Å) and 2 Sr at 3.27 Å"}, "lowest_mixture_of_other_formulas": [{"formula": "LaNi", "space_group": "Cmcm", "share_of_atoms": 0.8, "formation_energy_eV_per_atom": -0.264, "structure_is_from": "the Materials Project"}, {"formula": "Sr", "share_of_atoms": 0.2}], "energy_above_that_mixture_meV_per_atom": 158}, "structure": {"cell": {"a": 8.077, "c": 4.072}, "sites": [["Sr", "2a", 0, 0, 0], ["La", "4h", 0.1526, 0.6526, 0.5], ["Ni", "4g", 0.3892, 0.8892, 0]], "relaxed_in": "r²SCAN", "before_relaxation": {"source": "a calculated one from the Alexandria database", "space_group": "P4/mbm", "cell": {"a": 8.12, "c": 4.033}, "sites": [["Sr", "2a", 0, 0, 0], ["La", "4h", 0.1538, 0.6538, 0.5], ["Ni", "4g", 0.3851, 0.8851, 0]]}}, "notes_on_the_results": {"notes": ["The formation energy is relative to fcc Sr (ferromagnetic in r²SCAN, unlike the real metal; the moments lower that metal by about 8 meV per Sr atom), double hcp La and ferromagnetic fcc Ni.", "The relaxed crystal is itself among the listed phases, one built by analogy with a form of La₂MgNi₂.", "No lower state came from starting with parallel or opposed spins."]}, "run_times": {"relaxation_and_ground_state": ["The learned potential PET-OMat, first guess at the structure, which DFT may not use (10 atoms): 12 s on 4 vCPUs (AMD EPYC).", "r²SCAN single point, 10 runs (10 atoms): from 13 s (108 k-points, light settings) to 72 s (108 k-points, spin-polarised, light settings) on 4 vCPUs (Intel Xeon), summing to 6.5 min.", "r²SCAN relaxation (10 atoms, 160 k-points, 6 steps): 15 s on 16 vCPUs (Intel Xeon).", "r²SCAN single point with band energies (10 atoms, 160 k-points, bands at 108 k-points): 16 s on 16 vCPUs (Intel Xeon).", "Together these used 35 vCPU-minutes."]}}